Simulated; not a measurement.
{"series": "On the (111) face of a bixbyite oxide, a metal atom takes 2 SCH₃", "what_changes": "the compound", "about": "These values are gathered from the members' own records, and the series may have further members that aren't given here. A pair of members is compared in the methods that have both. The methods disagree on it if two put it in opposite orders, each by more than any stated margin, and it's otherwise too close to tell if one is within that margin. Signs are counted likewise. A percentage is null where the mean size is within the margin. Agreement between methods doesn't show that they're right.", "quantities": [{"quantity": "the energy to take up the last ligand from its acid, in eV", "methods_and_checks": ["A model of a step in thermal atomic layer etching. Materials and reagents are varied systematically, so this pair needn't be a known or workable etch. Each value is the energy of its equation's right side less the left, so a large positive one is a very unfavourable step. What isn't in square brackets is a gas. Each gas is the one written molecule, though some would condense or form dimers, as those of Al and Ga do strongly. Plane-wave PAW DFT, with no zero-point terms. Learned potentials proposed the structures, r²SCAN+rVV10 converged them, and any other method is a single point on those. RPBE has no dispersion term, so can put a state that dispersion binds, as it does a large adsorbed molecule, far too high. This sort missed our check against whether acetylacetone etches oxide powders continuously, a little or not at all, which tests only an order. Over 9 cases, the energy of an atom's whole removal from one flat face in r²SCAN+rVV10 put 7 of 20 like pairs (35%) in the measured order, where the mark was 75% and chance gives 50%. So these energies alone don't tell which oxides an acid etches. No other acid was tested. Split afterwards, 4 of 6 pairs of one valence were right, but only 3 of the other 14. The likely reason is that these energies lack the entropy of the gas that is used up, and so favour a metal that takes more ligands. With two or more ligands on the atom, one search alone can miss a far lower form. "], "members": [{"member": "In₂O₃", "note": "[In with 1 SCH₃, 1 H] + CH₃SH → [In with 2 SCH₃, 2 H]. With 1 SCH₃, 1 of the surface's own O has changed site. That state's energy includes this, on which the methods can differ much. With 2 SCH₃, 1 of the surface's own O has changed site. That state's energy includes this, on which the methods can differ much. By DFT, the surface with 1 SCH₃ on its In atom and 1 H on its O atoms is metastable by about 0.7 eV.", "r²SCAN+rVV10": -1.55, "HSE06-D3(BJ)": -1.68, "rev-vdW-DF2": -1.16, "RPBE": -0.3}, {"member": "Y₂O₃", "note": "[Y with 1 SCH₃, 1 H] + CH₃SH → [Y with 2 SCH₃, 2 H]. With 1 SCH₃, 1 of the surface's own O has changed site. That state's energy includes this, on which the methods can differ much. With 2 SCH₃, 2 of the surface's own O have changed site. That state's energy includes this, on which the methods can differ much. By a learned potential, the surface with 2 SCH₃ on its Y atom and 2 H on its O atoms is metastable by about 1.1 eV.", "r²SCAN+rVV10": -1.51, "HSE06-D3(BJ)": -1.65, "rev-vdW-DF2": -1.29, "RPBE": -0.65, "ωB97M-V": -1.5}], "agreement": {"margin": 0.03, "all methods but RPBE": {"on_each_member's_sign": {"agree": 2, "disagree": 0}, "on_each_pair's_order": {"agree": 0, "disagree": 1}}, "all methods": {"on_each_member's_sign": {"agree": 2, "disagree": 0}, "on_each_pair's_order": {"agree": 0, "disagree": 1}}, "HSE06-D3(BJ) against r²SCAN+rVV10": {"on_each_member's_sign": {"agree": 2, "disagree": 0}, "on_each_pair's_order": {"agree": 0, "disagree": 0, "too_close_to_tell": 1}, "mean_difference": -0.135, "mean_absolute_difference_as_percent_of_the_mean_size": 8.8, "mean_absolute_difference_in_changes_between_members_as_percent_of_their_mean_size": 25.0}, "rev-vdW-DF2 against r²SCAN+rVV10": {"on_each_member's_sign": {"agree": 2, "disagree": 0}, "on_each_pair's_order": {"agree": 0, "disagree": 1}, "mean_difference": 0.305, "mean_absolute_difference_as_percent_of_the_mean_size": 19.9, "mean_absolute_difference_in_changes_between_members_as_percent_of_their_mean_size": 425.0}, "RPBE against r²SCAN+rVV10": {"on_each_member's_sign": {"agree": 2, "disagree": 0}, "on_each_pair's_order": {"agree": 0, "disagree": 1}, "mean_difference": 1.05, "mean_absolute_difference_as_percent_of_the_mean_size": 69.0, "mean_absolute_difference_in_changes_between_members_as_percent_of_their_mean_size": 975.0}}}]}